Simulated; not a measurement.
{"formula": "Na3La2UTe6", "space_group": "C2/m", "property": "refractive index and optical absorption", "method": {"name": "r²SCAN+rVV10 by independent particles, moved to HSE06's gap, without excitons, local fields, phonons or spin–orbit coupling", "program": "dft", "known_error": "We have no test on magnets, and in our tests on 54 other crystals with direct gaps over 1.2 eV, it missed the refractive index measured below the gap by 3% on average."}, "notes": ["Spin–orbit coupling, which is left out, splits a partly filled f shell, and may change the gap and this spectrum markedly.", "The onsets share the error of HSE06's gap. We have no test on such magnets, and in our tests on four magnetic dioxides of actinides HSE06 missed the measured gap by 0.3 eV on average.", "The remaining notes are on the crystal's structure and ground state.", "A partly filled 5f shell has several states in r²SCAN, and a calculation can end in one that is up to 0.1 eV per atom above the lowest, with another gap and another ranking of the magnetic orders.", "The ground state's moments on uranium are the spins alone, without the orbital moments that spin–orbit coupling brings. The real moments on uranium, and their order, may be quite different, or they may vanish.", "With moments on an open 5f shell, the gap in r²SCAN+rVV10 was typically one to two thirds of HSE06's in our tests, both without spin–orbit coupling, which may narrow them.", "With spin–orbit coupling a gap in r²SCAN+rVV10 is usually too narrow, so it needn't be nearer the real one than the gap without.", "r²SCAN+rVV10 can choose the wrong magnetic order, or give one to a crystal that really has none."], "caution": "Some of these results are doubtful; see the notes after them.", "structure": {"cell": {"a": 19.87, "b": 4.589, "c": 9.106, "beta": 102.61}, "sites": [["Na", "2a", 0, 0, 0], ["Na", "4i", 0.3326, 0, 0.667], ["La", "4i", 0.3339, 0, 0.1679], ["U", "2c", 0, 0, 0.5], ["Te", "4i", 0.1642, 0, 0.583], ["Te", "4i", 0.1675, 0, 0.0814], ["Te", "4i", 0.5, 0, 0.2567]], "relaxed_in": "r²SCAN+rVV10", "starting_structure": "a calculated one from the Alexandria database"}, "values": {"refractive_index_at_long_wavelengths": 2.58, "electronic_permittivity": 6.67, "refractive_index_at_589_nm": 2.59, "refractive_index_at_589_nm_by_polarisation": {"at 52° from c": 2.53, "at 34° from a": 2.57, "at 23° from b": 2.68}, "birefringence_at_long_wavelengths": 0.248, "birefringence_at_589_nm": 0.148, "abbe_number": null, "onset_of_direct_absorption_at_1_per_μm_eV": 1.41, "onset_above_band_gap_eV": 0.06, "onset_of_direct_absorption_at_10_per_μm_eV": 3.33, "direct_absorption_at_589_nm_per_μm": 7.2, "efficiency_of_an_ideal_solar_cell_0.5_μm_thick_by_direct_absorption_percent": 30.5}, "ground_state": {"method": "r²SCAN+rVV10", "program": "dft", "energy_above_hull_meV_per_atom": 1, "magnetic_order": "antiferromagnetic"}, "notes_on_the_results": {"notes": ["Every transition is moved up by 0.80 eV, which makes the least direct gap 1.38 eV, as in HSE06. The band gap in HSE06 is 1.35 eV, and without phonons nothing is absorbed between the two.", "The transition across r²SCAN+rVV10's least direct gap is weak: its Kane energy 2|p|²/m is 0.04 eV, as a mean over polarisations. The first transition at that point whose mean Kane energy is 1 eV or more lies 1.95 eV higher.", "Some polarisation reaches 1 per μm at 1.39 eV, and at 1.63 eV all of them do, a spread of 0.24 eV. The first polarisation lies at 14° from b and the last at 36° from c, 79° apart.", "Up to 8 eV, the mean ε₂, smoothed by 0.1 eV, has peaks of 1.9 at 2.0 eV, 9.4 at 3.7 eV and 11 at 6.1 eV.", "Light of 589 nm lies above the direct gap, so the index there is the real part of a complex one, which we haven't tested and which can change fast with the wavelength. The mean index rises by 0.0076 from 656 to 486 nm, for an Abbe number of 208.0, which doesn't count, since the crystal absorbs at or near those wavelengths.", "Sunlight (AM1.5G) offers 34.8 mA/cm² above the band gap of 1.35 eV, of which a film 500 nm thick on a mirror, with no reflection at its front, absorbs 31.5. With only the radiative loss of a perfect absorber with that gap, a film's efficiency would be 30.5%. That is as uncertain as the absorption near the edge.", "The shift exceeds the gap that it corrects, so the strength of the absorption near the edge is uncertain. Where that absorption is strong, the index is uncertain too, even at long wavelengths. In a magnet one shift for all transitions is crude, and those within an ion's own shell, which colour many such crystals, are missing. With uranium, spin–orbit coupling could lower the edge by anything from almost nothing to about 1.2 eV, and no value from this spectrum is corrected for that. If p, d or f levels of uranium and Te form a band edge, spin–orbit coupling mixes them, which can brighten a weak or forbidden transition, though not one that parity forbids, and can shrink the spread between polarisations. r²SCAN+rVV10 misplaces the f levels of La and uranium, so the transitions from or to them are unreliable.", "The remaining notes are on the crystal's structure and ground state.", "The ground state's band edges weren't searched for again with spin–orbit coupling, so its gap with that may be too wide."]}, "run_times": {"this_property": ["HSE06 single point with band energies, 2 runs (24 atoms, 12 k-points, bands at 7 k-points, spin-polarised): 36 to 50 min each on 32 vCPUs (Intel Xeon).", "PBEsol+U single point, with its SCF unconverged (24 atoms, 4 k-points, spin-polarised): 23 min on 4 vCPUs (Intel Xeon).", "PBEsol+U single point (24 atoms, 4 k-points, spin-polarised): 10 min on 16 vCPUs (Intel Xeon).", "PBEsol+U single point (24 atoms, 4 k-points, spin-polarised): 36 s on 4 vCPUs (Intel Xeon).", "PBEsol+U search for the lowest filling of the orbitals (24 atoms, 4 k-points, spin-polarised, light settings): 21 min on 4 vCPUs (Intel Xeon).", "r²SCAN+rVV10 single point with independent-particle optics, with its SCF unconverged, 4 runs (24 atoms, 48 k-points, spin-polarised): from 16 min (211 empty bands) to 35 min (1 k-point for the optics, 112 empty bands) on 16 vCPUs (Intel Xeon), summing to 1.7 h.", "r²SCAN+rVV10 single point with independent-particle optics, 2 runs (24 atoms, 48 k-points, spin-polarised): 18 min (1 k-point for the optics, 112 empty bands) and 45 min (211 empty bands, k·p interpolation between the k-points) on 32 vCPUs.", "Together these used 114 vCPU-hours."]}}